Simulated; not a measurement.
{"formula": "LaMgZr2", "space_group": "P4mm", "property": "electric field gradients and quadrupole couplings", "method": {"name": "r²SCAN", "program": "dft", "known_error": "In our tests on 74 crystals, 83 quadrupole couplings of various elements lay typically 10% from the measured ones, and within 25% four times in five, though small ones can be far off."}, "notes": ["The gradients are for atoms at rest. Vzz is the tensor's principal value of largest size. A coupling is the size of eQVzz/h, for the isotope's tabulated quadrupole moment Q (Stone, IAEA, INDC(NDS)-0833, 2021). A site's number counts its element's sites in the structure's order."], "caution": "Some of these results are doubtful; see the notes after them.", "structure": {"cell": {"a": 3.256, "c": 9.937}, "sites": [["La", "1a", 0, 0, 0], ["Mg", "1b", 0.5, 0.5, 0.2732], ["Zr", "1a", 0, 0, 0.5066], ["Zr", "1b", 0.5, 0.5, 0.7214]], "relaxed_in": "r²SCAN", "starting_structure": "a calculated one from the Alexandria database"}, "values": {"sites": {"La": {"Vzz_1e21_V_per_m2": -19.5, "asymmetry": 0.0, "Vzz_axis": "along c", "isotope": "139La", "quadrupole_coupling_size_MHz": 97.3, "highest_NQR_line_MHz": 20.8}, "Mg": {"Vzz_1e21_V_per_m2": -0.62, "asymmetry": 0.0, "isotope": "25Mg", "quadrupole_coupling_size_MHz": 3.0, "highest_NQR_line_MHz": 0.9}, "Zr1": {"Vzz_1e21_V_per_m2": 1.7, "asymmetry": 0.0, "isotope": "91Zr", "quadrupole_coupling_size_MHz": 7.23, "highest_NQR_line_MHz": 2.17}, "Zr2": {"Vzz_1e21_V_per_m2": -0.5, "asymmetry": 0.0, "isotope": "91Zr", "quadrupole_coupling_size_MHz": 2.14, "highest_NQR_line_MHz": 0.643}}}, "ground_state": {"method": "r²SCAN", "program": "dft", "energy_above_hull_meV_per_atom": 109, "magnetic_order": "none"}, "notes_on_the_results": {"notes": ["At Mg, Zr1 and Zr2, a coarser mesh of k-points may change the gradient by up to a quarter, or by 0.04 × 10²¹ V/m² where it is small."]}, "run_times": {"this_property": ["r²SCAN single point with electric field gradients (4 atoms, 9,216 k-points): 17 s on 16 vCPUs (AMD EPYC).", "r²SCAN single point with electric field gradients (4 atoms, 3,888 k-points): 35 s on 4 vCPUs (AMD EPYC).", "Together these used 6.9 vCPU-minutes."]}}